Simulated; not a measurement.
{"material": "amorphous SiO₂/largely crystalline HfO₂ with an oxide layer of 75% Sc and 25% Mo", "family": "dipole layers between amorphous silica and largely crystalline hafnia", "design": {"dopant": "Sc", "codopant": "Mo", "share": 25}, "added_cations_1e14_per_cm2": {"Mo": 1.81, "Sc": 5.44}, "method": "Learned potentials made this structure. NEP89 quenched the two films, and PET-MAD relaxed them, and then, with every mass set to 25 u, melted the middle of the stack at 5000 K, held it at 3200 K for 4.5 ps, cooled it to 1400 K in 9 ps and then to 100 K, and relaxed it. r²SCAN at 500 eV (PAW, Γ point, dipole correction) then relaxed it for up to 12 steps, towards 0.12 eV/Å. Atoms tagged 0 stayed where the potentials put them, and those tagged 2 moved as one body. The undoped stacks' and crystalline oxides' values were calculated beforehand in the DFT code, with the same PAW files. A threshold shift is the vacuum step of a blank, which is the same stack with a layer of HfO₂, less this stack's.", "check_against_measurements": "This method missed its check: for six elements, differences between mean shifts were 0.32 V off, where 0.25 was allowed and predicting no change gives 0.44. That supports a large change's direction, and not its size. The other quantities are unchecked. No measured shift was compared for Mo. Measured with Sc alone, in other stacks: −0.05 V for a whole film of its oxide, with fixed charge taken out (Adachi et al., ECS Transactions 11(4), 157, 2007).", "limits": "There is no silicon channel, gate metal or fixed charge, and the layer was put at the interface by hand. The potentials have no explicit long-range electrostatics. PET-MAD's energies favour large dipoles more than r²SCAN's do, so it probably exaggerates differences between layers. The slab's free faces can set its gap. The melt's height is fixed by an assumed volume for each oxide, which the added thickness mostly repeats.", "note": "This is one small glass. Its step scatters from glass to glass by 0.6 to 1.2 V, depending on the layer, so only the mean of many is a prediction. A state's shares are as the DFT code divides it among the atoms, and another division would give other shares.", "zero_of_the_shifts": "The blank only adds HfO₂ to HfO₂, which should shift nothing, yet its vacuum step lies 0.26 ± 0.05 V from that of the stack with no layer, for an unknown cause. So the zero of these shifts is unsure by about that much, and those from the blank were mostly more negative than the measured ones. This layer's mean shift is negative from the blank and positive from the stack with no layer, so the calculation doesn't show which way it moves a threshold.", "threshold_shift_of_all_cells_V": {"mean": -0.052, "standard_error": 0.078, "cells": 125, "mean_from_the_stack_with_no_layer": 0.204}, "r2SCAN": {"vacuum_step_hafnia_less_silica_eV": -1.067, "slab_gap_eV": 2.132, "highest_filled_state_shares": {"O": 0.95, "Si": 0.0, "Hf": 0.05, "Mo": 0.0, "Sc": 0.0}, "lowest_empty_state_shares": {"O": 0.39, "Si": 0.0, "Hf": 0.03, "Mo": 0.55, "Sc": 0.02}, "threshold_shift_V": -0.55, "largest_force_left_eV_per_angstrom": 0.109, "dopants": {"Mo": {"effective_coordination_number": 4.1, "oxygen_bond_angstrom": 1.8, "share_of_its_oxygens_on_Si": 0.33, "share_of_its_oxygens_on_Hf": 0.22}, "Sc": {"effective_coordination_number": 4.84, "oxygen_bond_angstrom": 2.069, "share_of_its_oxygens_on_Si": 0.46, "share_of_its_oxygens_on_Hf": 0.42}}, "Si_O_Si_bridges": 41, "oxygens_on_one_Si": 14, "O_O_bonds": 0}, "structure_from_the_learned_potentials": {"cell_angstrom": [10.5, 10.5, 29.0], "elements": "O O O O Si O Si O O O O O Si O O Si Si Si O Si Si O O O Si O Si O O Si O O O Si O O O O O Si Si O O Si O O O O O Si Si O O O O O O Si Si O Si O O O Si Si O O Si O O Si O O Hf Hf O O O O O O O O O Hf Hf O Hf O Hf Hf Hf Hf O O Hf O Hf O O O O O O O O Hf Hf O Hf Hf Hf O O O Hf O O O O O O Hf O Hf O O O O O O Hf Hf O O O Hf O O O O Hf Hf O O O Mo O Sc Mo O Sc O O O O Sc Sc O O O Sc O Sc O O", "tags": "10110000110111101011100100001110110111110001000101110100000011100101001011211212112221121211122221221211121222221122222121121111121221211112221211111111111111111111111", "positions_angstrom": [[2.747, 7.926, 10.29], [8.443, 6.073, 7.743], [7.563, 7.905, 11.543], [8.029, 2.9, 11.669], [9.724, 2.888, 8.225], [2.887, 0.908, 7.929], [4.263, 3.494, 6.897], [10.034, 6.24, 5.733], [0.395, 9.278, 10.177], [1.988, 0.832, 10.44], [4.219, 4.968, 6.23], [9.963, 6.604, 10.12], [3.664, 1.692, 9.241], [5.327, 7.702, 9.917], [5.559, 6.796, 12.817], [7.697, 0.242, 5.754], [1.117, 4.185, 12.706], [8.454, 5.959, 6.11], [6.864, 9.736, 9.868], [3.582, 2.251, 12.234], [8.414, 7.08, 12.63], [3.634, 6.554, 8.092], [2.22, 6.694, 5.927], [10.074, 0.954, 11.744], [1.938, 1.7, 6.843], [7.77, 4.581, 5.52], [6.352, 8.117, 6.014], [4.83, 7.526, 5.87], [7.779, 5.031, 10.024], [6.28, 8.606, 10.861], [10.408, 3.601, 11.797], [3.028, 2.708, 6.141], [8.909, 8.736, 8.739], [9.067, 5.622, 9.184], [8.655, 2.882, 7.037], [9.386, 2.054, 9.588], [3.459, 0.684, 12.763], [5.962, 4.426, 11.894], [4.022, 2.456, 10.732], [9.494, 2.39, 11.18], [7.491, 9.409, 8.397], [9.236, 10.458, 5.311], [0.541, 7.594, 7.828], [0.797, 0.06, 11.163], [6.641, 9.567, 5.282], [3.904, 3.24, 8.489], [10.012, 4.357, 8.859], [3.41, 7.915, 13.857], [6.643, 8.289, 7.597], [3.906, 6.933, 9.673], [7.519, 4.444, 11.511], [4.01, 5.705, 10.75], [7.672, 0.173, 7.388], [1.498, 9.584, 12.269], [0.144, 10.117, 7.596], [0.609, 8.67, 5.427], [5.844, 3.1, 6.726], [0.024, 8.908, 8.676], [0.727, 7.261, 6.228], [7.322, 1.73, 5.202], [4.791, 5.495, 12.174], [1.419, 5.769, 12.371], [2.247, 3.092, 12.431], [1.306, 0.767, 5.671], [0.179, 10.134, 5.965], [5.009, 8.165, 13.523], [0.671, 2.4, 7.644], [8.31, 5.483, 12.503], [3.73, 6.478, 6.494], [7.495, 7.1, 5.468], [4.443, 0.31, 9.681], [7.357, 3.101, 6.109], [4.653, 2.617, 13.475], [2.218, 1.917, 19.921], [7.39, 7.103, 23.37], [1.089, 3.6, 19.63], [10.223, 7.056, 18.195], [8.538, 1.853, 23.798], [4.968, 5.415, 20.106], [8.864, 3.604, 21.985], [7.506, 1.79, 19.895], [10.253, 8.825, 20.113], [3.287, 5.349, 23.795], [0.89, 3.6, 21.792], [0.851, 8.852, 23.75], [1.21, 0.13, 19.667], [8.961, 1.865, 18.534], [8.539, 8.851, 23.798], [6.304, 3.605, 19.638], [6.138, 3.605, 21.785], [3.695, 8.814, 18.535], [2.458, 6.132, 14.412], [1.137, 7.118, 19.644], [7.39, 3.603, 23.371], [3.293, 8.856, 23.794], [6.097, 8.854, 23.739], [4.729, 8.855, 22.264], [10.211, 3.586, 18.1], [9.981, 8.854, 22.276], [3.292, 1.854, 23.794], [7.494, 5.323, 19.986], [3.609, 3.603, 21.977], [3.764, 10.326, 15.226], [7.759, 7.032, 18.133], [2.262, 8.859, 19.998], [3.614, 7.104, 21.985], [4.969, 7.08, 18.13], [4.729, 1.855, 22.264], [7.393, 0.102, 23.371], [0.848, 1.855, 23.752], [9.981, 1.854, 22.277], [2.143, 3.602, 23.375], [6.376, 0.062, 19.604], [10.253, 0.13, 18.243], [8.862, 7.106, 21.979], [6.092, 5.354, 23.742], [2.143, 7.103, 23.375], [6.14, 7.102, 21.783], [0.892, 7.106, 21.791], [0.617, 7.196, 15.193], [3.612, 0.106, 21.978], [2.25, 5.332, 19.721], [2.721, 0.1, 18.188], [2.147, 0.103, 23.376], [4.047, 2.375, 16.244], [6.337, 7.055, 19.646], [6.216, 0.972, 15.249], [10.201, 1.906, 20.131], [4.886, 3.731, 18.246], [0.845, 5.358, 23.743], [2.482, 7.248, 18.065], [8.535, 5.356, 23.794], [4.726, 5.353, 22.266], [3.667, 5.419, 18.247], [6.097, 1.856, 23.738], [4.986, 8.867, 20.126], [10.223, 5.318, 20.128], [8.906, 5.337, 18.571], [7.528, 8.877, 19.834], [8.865, 0.103, 21.985], [0.891, 0.102, 21.795], [6.14, 0.102, 21.785], [9.036, 8.803, 18.467], [9.977, 5.356, 22.27], [2.333, 3.502, 17.918], [8.784, 8.794, 16.262], [7.762, 0.145, 17.904], [4.536, 1.388, 14.875], [8.138, 7.463, 14.206], [3.645, 1.964, 18.482], [9.762, 8.252, 14.824], [5.319, 10.026, 17.826], [0.855, 7.368, 11.263], [1.936, 1.696, 14.876], [9.932, 7.724, 12.723], [3.788, 5.126, 13.372], [5.248, 9.146, 12.095], [2.077, 3.369, 15.919], [6.595, 9.727, 16.309], [5.009, 1.724, 19.997], [7.754, 3.602, 18.13], [1.114, 4.399, 14.358], [3.459, 9.863, 10.996], [3.029, 5.301, 16.107], [2.002, 10.432, 14.133], [0.002, 9.792, 14.467], [5.839, 8.709, 14.765]]}, "structure_after_r2SCAN": {"cell_angstrom": [10.5, 10.5, 29.0], "elements": "O O O O Si O Si O O O O O Si O O Si Si Si O Si Si O O O Si O Si O O Si O O O Si O O O O O Si Si O O Si O O O O O Si Si O O O O O O Si Si O Si O O O Si Si O O Si O O Si O O Hf Hf O O O O O O O O O Hf Hf O Hf O Hf Hf Hf Hf O O Hf O Hf O O O O O O O O Hf Hf O Hf Hf Hf O O O Hf O O O O O O Hf O Hf O O O O O O Hf Hf O O O Hf O O O O Hf Hf O O O Mo O Sc Mo O Sc O O O O Sc Sc O O O Sc O Sc O O", "tags": "10110000110111101011100100001110110111110001000101110100000011100101001011211212112221121211122221221211121222221122222121121111121221211112221211111111111111111111111", "positions_angstrom": [[2.747, 7.887, 10.29], [8.443, 6.073, 7.743], [7.544, 7.818, 11.456], [7.976, 2.805, 11.619], [9.724, 2.888, 8.225], [2.887, 0.908, 7.929], [4.263, 3.494, 6.897], [10.034, 6.24, 5.733], [0.41, 9.237, 10.169], [1.969, 0.792, 10.448], [4.219, 4.968, 6.23], [9.912, 6.59, 10.108], [3.675, 1.687, 9.225], [5.314, 7.676, 9.876], [5.511, 6.693, 12.69], [7.697, 0.242, 5.754], [1.056, 4.107, 12.614], [8.454, 5.959, 6.11], [6.851, 9.725, 9.864], [3.531, 2.195, 12.215], [8.383, 6.985, 12.544], [3.634, 6.554, 8.092], [2.22, 6.694, 5.927], [10.029, 0.884, 11.711], [1.938, 1.7, 6.843], [7.77, 4.581, 5.52], [6.352, 8.117, 6.014], [4.83, 7.526, 5.87], [7.748, 4.957, 9.971], [6.268, 8.564, 10.823], [10.342, 3.54, 11.715], [3.028, 2.708, 6.141], [8.909, 8.749, 8.749], [9.039, 5.596, 9.177], [8.655, 2.882, 7.037], [9.366, 2.011, 9.545], [3.46, 0.62, 12.764], [5.918, 4.322, 11.805], [3.974, 2.434, 10.717], [9.444, 2.31, 11.14], [7.491, 9.409, 8.397], [9.236, 10.458, 5.311], [0.541, 7.594, 7.828], [0.78, 0.015, 11.159], [6.641, 9.567, 5.282], [3.904, 3.24, 8.489], [10.012, 4.357, 8.859], [3.333, 7.791, 13.698], [6.643, 8.289, 7.597], [3.899, 6.905, 9.657], [7.476, 4.351, 11.45], [3.989, 5.628, 10.653], [7.672, 0.173, 7.388], [1.486, 9.523, 12.241], [0.144, 10.117, 7.596], [0.609, 8.67, 5.427], [5.844, 3.1, 6.726], [0.024, 8.908, 8.676], [0.727, 7.261, 6.228], [7.322, 1.73, 5.202], [4.746, 5.386, 12.079], [1.386, 5.674, 12.254], [2.152, 2.967, 12.383], [1.306, 0.767, 5.671], [0.179, 10.134, 5.965], [4.933, 8.031, 13.419], [0.671, 2.4, 7.644], [8.268, 5.386, 12.441], [3.73, 6.478, 6.494], [7.495, 7.1, 5.468], [4.436, 0.294, 9.672], [7.357, 3.101, 6.109], [4.594, 2.573, 13.43], [2.089, 1.702, 19.706], [7.251, 6.879, 23.147], [0.953, 3.386, 19.416], [10.096, 6.843, 17.979], [8.398, 1.63, 23.575], [4.836, 5.208, 19.883], [8.725, 3.381, 21.762], [7.385, 1.585, 19.69], [10.134, 8.606, 19.902], [3.148, 5.126, 23.572], [0.751, 3.377, 21.569], [0.712, 8.629, 23.528], [1.082, -0.086, 19.45], [8.835, 1.654, 18.322], [8.4, 8.628, 23.575], [6.184, 3.384, 19.42], [5.999, 3.382, 21.562], [3.559, 8.605, 18.324], [2.398, 6.026, 14.318], [1.011, 6.895, 19.427], [7.251, 3.38, 23.148], [3.154, 8.633, 23.571], [5.958, 8.631, 23.516], [4.59, 8.632, 22.042], [10.078, 3.369, 17.881], [9.842, 8.63, 22.053], [3.153, 1.63, 23.571], [7.36, 5.111, 19.758], [3.47, 3.38, 21.754], [3.68, 10.168, 15.114], [7.629, 6.835, 17.924], [2.135, 8.64, 19.781], [3.474, 6.88, 21.762], [4.845, 6.879, 17.917], [4.59, 1.632, 22.041], [7.254, -0.122, 23.148], [0.709, 1.631, 23.53], [9.842, 1.631, 22.054], [2.003, 3.378, 23.152], [6.247, -0.142, 19.412], [10.135, -0.094, 18.024], [8.723, 6.883, 21.757], [5.953, 5.13, 23.519], [2.003, 6.88, 23.152], [6.0, 6.878, 21.56], [0.752, 6.882, 21.568], [0.647, 7.192, 15.053], [3.473, -0.118, 21.755], [2.119, 5.116, 19.524], [2.579, -0.118, 17.966], [2.008, -0.121, 23.153], [3.947, 2.165, 16.08], [6.21, 6.854, 19.429], [6.177, 0.771, 15.067], [10.072, 1.687, 19.906], [4.76, 3.511, 18.047], [0.706, 5.134, 23.52], [2.352, 7.03, 17.853], [8.396, 5.132, 23.571], [4.587, 5.129, 22.044], [3.563, 5.212, 18.08], [5.958, 1.632, 23.515], [4.851, 8.651, 19.91], [10.086, 5.099, 19.9], [8.768, 5.12, 18.348], [7.395, 8.669, 19.639], [8.726, -0.12, 21.762], [0.752, -0.121, 21.572], [6.001, -0.121, 21.562], [8.912, 8.583, 18.295], [9.838, 5.133, 22.047], [2.21, 3.302, 17.726], [8.712, 8.631, 16.132], [7.642, -0.058, 17.726], [4.504, 1.2, 14.718], [8.076, 7.386, 14.098], [3.517, 1.739, 18.272], [9.714, 8.167, 14.702], [5.191, 9.843, 17.646], [0.854, 7.312, 11.224], [1.733, 1.547, 14.773], [9.903, 7.625, 12.649], [3.719, 5.022, 13.249], [5.231, 9.078, 12.058], [2.015, 3.216, 15.754], [6.509, 9.552, 16.181], [4.878, 1.506, 19.784], [7.616, 3.382, 17.913], [1.024, 4.331, 14.251], [3.447, 9.821, 10.972], [2.992, 5.119, 15.946], [1.896, 10.289, 14.127], [-0.156, 9.746, 14.336], [5.734, 8.498, 14.694]]}, "run_times": ["melt and quench of 2 cells with the learned potential PET-MAD, 64 runs (167 atoms): 2,486 to 5,265 s each on 4 vCPUs (AMD EPYC, Intel Xeon).", "r²SCAN relaxation, 127 runs (167 atoms): 100 to 968 s each on 16 vCPUs (AMD EPYC, Intel Xeon).", "HSE06 single point, 4 runs (167 atoms): 435 to 449 s each on 16 vCPUs (AMD EPYC)."]}